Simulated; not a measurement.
{"formula": "LiSCN", "space_group": "Pnma", "property": "surface energy and band edges", "of": {"face": "(0 1 1)", "termination": "S, with Li at 0.55 Å beneath it as cut"}, "method": {"name": "r²SCAN on a slab, with HSE06 for the band edges that are marked so", "program": "dft", "known_error": "In our tests on ten faces, ionisation energies were on average 0.4 eV off in HSE06 and 0.8 in r²SCAN, and up to 1.1 and 1.7 too low (MgO), and seven faces' affinities 0.3 and 0.4 eV off on average, and up to 0.9 and 1.2; the surface energy is untested."}, "notes": ["Layers, chains or molecules can stay where the learned potential left them, with forces under the limit, so the outer atoms' moves are unsure.", "The cut breaks 5.0 Li–N (2.29 Å) and 5.0 Li–S (2.73 Å) bonds per nm², for the two new faces together.", "The slab is bare and stoichiometric. A learned potential (PET-OMat) chose its cut and starting positions, from which r²SCAN relaxed it, with its middle held. A reconstruction may have been missed.", "The remaining notes are on the crystal's structure and ground state.", "The gap in r²SCAN is typically 20 to 30% too narrow, by our tests."], "caution": "Some of these results are doubtful; see the notes after them.", "structure": {"cell": {"a": 12.436, "b": 3.668, "c": 5.292}, "sites": [["Li", "4c", 0.0929, 0.25, 0.0463], ["C", "4c", 0.3892, 0.25, 0.114], ["N", "4c", 0.4412, 0.25, 0.3008], ["S", "4c", 0.3154, 0.25, 0.862]], "relaxed_in": "r²SCAN", "starting_structure": "a calculated one from the Materials Project", "slab": {"atoms": 96, "thickness_A": 18.1, "surface_cell": {"a": 6.44, "b": 12.44, "gamma": 90.0}}}, "values": {"surface_energy_J_per_m2": 0.094, "ionisation_energy_eV": 6.06, "electron_affinity_eV": 2.11, "ionisation_energy_hse06_eV": 6.48, "electron_affinity_hse06_eV": 1.8, "gap_at_face_eV": 3.95, "tensile_surface_stress_averaged_over_directions_N_per_m": 0.2, "outer_atoms_move_out_from_slab_middle_A": {"S": 0.13}}, "ground_state": {"method": "r²SCAN", "program": "dft", "energy_above_hull_meV_per_atom": 122, "magnetic_order": "none"}, "notes_on_the_results": {"notes": ["The face is weakly bound and r²SCAN lacks long-range dispersion forces, so its surface energy may be too low."]}, "run_times": {"this_property": ["The learned potential PET-OMat, first guess at the structure, which DFT may not use (16 atoms): 8 s on 4 vCPUs (AMD EPYC).", "The learned potential PET-OMat, screening and relaxations of candidate slabs, 3 runs (at most 128 atoms): from 37 s (1 face) to 11 min (13 faces) on 16 vCPUs, summing to 18 min.", "r²SCAN relaxation in a fixed cell, 7 runs (cell with vacuum): from 12 s (32 atoms, 20 k-points, 5 steps) to 45 s (96 atoms, 6 k-points, 5 steps) on 16 vCPUs, summing to 4.0 min.", "r²SCAN relaxation in a fixed cell (16 atoms, 20 k-points, cell with vacuum, 4 steps): 19 s on 4 vCPUs (AMD EPYC).", "r²SCAN single point, 8 runs (cell with vacuum): from 9 s (64 atoms, 2 k-points) to 34 s (96 atoms, 8 k-points) on 16 vCPUs, summing to 3.1 min.", "r²SCAN single point, 7 runs: from 7 s (16 atoms, 12 k-points, cell with vacuum) to 38 s (32 atoms, 24 k-points, cell with vacuum) on 4 vCPUs, summing to 2.2 min.", "r²SCAN single point (64 atoms, 8 k-points, cell with vacuum): 4 s on one H100 GPU.", "r²SCAN single point with band energies, 4 runs (cell with vacuum): from 21 s (32 atoms, 24 k-points, bands at 33 k-points) to 1.8 min (96 atoms, 8 k-points, bands at 17 k-points) on 16 vCPUs, summing to 4.3 min.", "r²SCAN single point with band energies, 2 runs (16 atoms, 30 k-points, bands at 1 k-point): 6 to 7 s each on 4 vCPUs (AMD EPYC).", "HSE06 single point with band energies (16 atoms, 30 k-points, bands at 6 k-points): 13 s on 16 vCPUs (AMD EPYC).", "HSE06 single point, 4 runs (cell with vacuum): from 14 s (16 atoms, 12 k-points) to 33 s (64 atoms, 2 k-points) on 16 vCPUs (AMD EPYC), summing to 1.8 min.", "Together these used 8.6 vCPU-hours and 4 s of an H100.", "These runs were for 4 cuts of its faces together."]}}